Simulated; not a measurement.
{"material": "Pm-3m NbIr₃(100) on Fm-3m YSb(100)", "family": "joints between two conductors", "design": {"substrate": "YSb", "film": "NbIr3", "fit": 1}, "method": "One abrupt interface between two stoichiometric slabs in vacuum, at 0 K, with the film strained to the substrate. Indices are on the axes of each space group's standard setting. Each crystal was relaxed beforehand in r²SCAN+rVV10 in VASP. The learned potential PET-MAD ranked its faces and endings, and with D3 chose the arrangement, and but for magnetic metals and some other magnets set the film's thinning and inner displacements and each slab's far face, which DFT holds as they are. r²SCAN+rVV10 in our DFT code (PAW, 480 eV, dipole correction) relaxed up to 6 Å on each side of the interface, and the same atoms of each slab alone, for up to three pairs of endings. The values are those of the pair with the highest work of separation less the cost of its two cuts, which is the potential's less what the bare slabs gain in DFT.", "check_against_measurements": {"summary": "The works were compared with published values for 30 pairs. The 6 pairs of solid elements, whose values rest on estimated surface energies, were 0.27 J/m² off (root mean square), but the 24 of a metal on a carbide, nitride or boride, mostly measured as liquid drops and then raised by 28% (the median by which the solid metals' calculated surface energies exceed their liquids' measured surface tensions), were 1.3 J/m² too high on average, and their differences hardly beat predicting none (1.15 against 1.26 J/m²). The work functions of 41 faces, nearly all of elements, were 0.31 eV off, and 0.11 eV too low on average. Works between other compounds, and the distance, are unchecked. About a fifth of the library was added after this comparison: most of its magnets, ordered alloys and semimetals, every crystal of over 24 atoms, and those with Pr, Nd or a noble gas.", "properties": {"work of separation": {"bar": "missed, with an error in a change of 1.18 J/m², against a bar of 0.45 and 1.44 for predicting no change", "least_change_taken_as_resolved": "1.45 J/m²"}, "contact potential": {"bar": "missed, with an error in a change of 0.41 eV, against a bar of 0.30 and 0.82 for predicting no change", "least_change_taken_as_resolved": "0.45 eV"}}}, "warnings": ["Nothing tests how far the two crystals would react in time, or whether this interface could be grown. Other faces, endings or oxygen contents can give very different values."], "caution": "Some of these results are doubtful; see the notes after them.", "substrate": {"formula": "YSb", "space_group": "Fm-3m", "lattice_lengths_A": [6.192, 6.192, 6.192], "face": "(100)", "cells_in_the_ending": 1, "outer_planes_before_relaxing": "YSb, YSb at 3.1 Å", "on_the_relaxed_bare_face": "each element's outermost atom lies at a depth of 0.0 Å for Sb and 0.2 Å for Y", "bare_work_function_eV": 4.07}, "film": {"formula": "NbIr3", "space_group": "Pm-3m", "lattice_lengths_A": [3.888, 3.888, 3.888], "face": "(100)", "cells_in_the_ending": 1, "outer_planes_before_relaxing": "Ir₂, NbIr at 1.9 Å", "on_the_relaxed_bare_face": "each element's outermost atom lies at a depth of 0.0 Å for Ir and 1.7 Å for Nb", "note": "The lattice lengths are the unstrained crystal's, and the bare levels the strained film's.", "bare_work_function_eV": 5.03}, "fit": "5 cells of NbIr₃(100) on 4 of YSb(100), with [02-1] along [011], in 76.7 Å² and 92 atoms; the film is strained by +0.7% and +0.7% in the plane and −0.4% along its normal", "values": {"work_of_separation_J_per_m2": 3.03, "shortest_distance_across_A": 2.67, "contact_potential_eV": 0.96}, "standard_errors": {}, "definitions": {"work_of_separation_J_per_m2": "The energy to part the interface into two relaxed slabs, with the film still strained.", "shortest_distance_across_A": "The shortest distance between an atom of the substrate and one of the film.", "contact_potential_eV": "The film's work function less the substrate's, on the bare faces that join."}, "search": ["the learned potential PET-MAD, with D3's dispersion, relaxed 32 placings of 2 pairs of endings, and has a work of separation of 3.27 J/m² for this one", "YSb ends, before relaxing and in one cell of its face, in YSb, YSb at 3.1 Å", "NbIr₃ ends, before relaxing and in one cell of its face, in Ir₂, NbIr at 1.9 Å"], "other_endings": ["in the same DFT with NbIr₃ ending in NbIr, Ir₂ at 1.9 Å, which ranks 0.24 J/m² behind: contact potential +0.95 eV and work of separation 2.75 J/m², with a bare work function of 5.02 eV for NbIr₃ and Ir–Y nearest across (its joined cell's furthest atom, of Nb, moved 0.22 Å)"], "bonding": "shortest distance across 2.67 Å (Ir–Y, the film's atom first); contacts within 1.17 times their covalent radii and 0.7 Å of both atoms' shortest: Ir–Y 13.0 per nm² at 2.67–3.07 Å, Ir–Sb 10.4 per nm² at 2.70–2.71 Å", "structure": {"cell_A": [[8.757, 0.0, 0.0], [0.0, 8.757, 0.0], [0.0, 0.0, 34.56]], "symbols": "Y Sb Y Sb Y Sb Y Sb Y Sb Y Sb Y Sb Y Sb Y Sb Y Sb Y Sb Y Sb Y Sb Y Sb Y Sb Y Sb Nb Ir Ir Ir Nb Ir Ir Ir Nb Ir Ir Ir Nb Ir Ir Ir Nb Ir Ir Ir Nb Ir Ir Ir Nb Ir Ir Ir Nb Ir Ir Ir Nb Ir Ir Ir Nb Ir Ir Ir Nb Ir Ir Ir Nb Ir Ir Ir Nb Ir Ir Ir Nb Ir Ir Ir Nb Ir Ir Ir", "substrate_atoms": 32, "positions_from_the_learned_potential_A": [[2.19, 2.2, 6.88], [8.75, 0.01, 6.64], [0.0, 0.01, 9.79], [2.19, 2.2, 9.87], [2.19, 2.2, 12.96], [0.0, 0.01, 12.91], [8.75, 8.75, 16.05], [2.17, 2.2, 16.03], [2.19, 6.58, 6.88], [8.75, 4.39, 6.64], [0.0, 4.38, 9.79], [2.19, 6.57, 9.87], [2.19, 6.58, 12.96], [0.0, 4.39, 12.83], [0.0, 4.39, 15.86], [2.21, 6.59, 16.03], [6.56, 2.2, 6.88], [4.38, 0.01, 6.64], [4.38, 0.01, 9.79], [6.57, 2.2, 9.87], [6.57, 2.2, 12.96], [4.38, 0.01, 12.83], [4.38, 0.01, 15.86], [6.56, 2.18, 16.03], [6.56, 6.58, 6.88], [4.38, 4.39, 6.64], [4.38, 4.38, 9.79], [6.57, 6.57, 9.87], [6.57, 6.58, 12.96], [4.38, 4.39, 12.89], [4.38, 4.37, 16.02], [6.58, 6.56, 16.03], [3.5, 1.74, 27.92], [2.63, 7.87, 27.92], [4.38, 8.75, 26.07], [1.75, 0.87, 26.07], [3.5, 1.75, 24.06], [2.63, 7.87, 24.11], [4.38, 8.75, 22.18], [1.75, 0.86, 22.2], [3.51, 1.77, 20.21], [2.57, 7.86, 20.22], [4.38, 8.75, 18.52], [1.79, 0.85, 18.35], [5.26, 7.0, 27.92], [4.38, 4.37, 27.92], [6.13, 5.24, 26.07], [3.5, 6.12, 26.07], [5.25, 7.0, 24.06], [4.38, 4.37, 24.11], [6.13, 5.25, 22.2], [3.5, 6.12, 22.2], [5.24, 6.97, 20.21], [4.38, 4.37, 20.21], [6.11, 5.25, 18.36], [3.49, 6.09, 18.36], [0.0, 8.75, 27.92], [7.88, 6.12, 27.92], [0.87, 6.99, 26.07], [7.01, 7.87, 26.07], [0.0, 8.75, 24.06], [7.88, 6.12, 24.11], [0.87, 7.0, 22.2], [7.01, 7.88, 22.2], [0.0, 8.75, 20.14], [7.87, 6.18, 20.22], [0.86, 6.96, 18.35], [6.97, 7.89, 18.35], [1.75, 5.25, 27.92], [0.88, 2.62, 27.92], [2.63, 3.49, 26.07], [8.76, 4.37, 26.07], [1.75, 5.25, 24.06], [0.87, 2.62, 24.11], [2.63, 3.5, 22.2], [8.76, 4.37, 22.18], [1.78, 5.23, 20.21], [0.88, 2.56, 20.22], [2.65, 3.48, 18.36], [8.76, 4.37, 18.52], [7.01, 3.5, 27.92], [6.13, 0.87, 27.92], [7.88, 1.74, 26.07], [5.25, 2.62, 26.07], [7.01, 3.5, 24.06], [6.13, 0.87, 24.11], [7.89, 1.74, 22.2], [5.25, 2.62, 22.2], [6.98, 3.51, 20.21], [6.19, 0.87, 20.22], [7.9, 1.78, 18.35], [5.26, 2.64, 18.36]], "relaxed_positions_A": [[2.19, 2.2, 6.88], [8.75, 0.01, 6.64], [0.0, 0.01, 9.79], [2.19, 2.2, 9.87], [2.18, 2.2, 12.94], [-0.0, 0.0, 12.95], [8.75, 8.75, 16.1], [2.18, 2.2, 16.07], [2.19, 6.58, 6.88], [8.75, 4.39, 6.64], [0.0, 4.38, 9.79], [2.19, 6.57, 9.87], [2.19, 6.58, 12.94], [-0.0, 4.38, 12.85], [-0.0, 4.39, 15.89], [2.2, 6.58, 16.07], [6.56, 2.2, 6.88], [4.38, 0.01, 6.64], [4.38, 0.01, 9.79], [6.57, 2.2, 9.87], [6.56, 2.19, 12.94], [4.38, 0.01, 12.85], [4.38, 0.01, 15.89], [6.57, 2.19, 16.07], [6.56, 6.58, 6.88], [4.38, 4.39, 6.64], [4.38, 4.38, 9.79], [6.57, 6.57, 9.87], [6.57, 6.57, 12.94], [4.38, 4.38, 12.92], [4.38, 4.38, 16.02], [6.56, 6.56, 16.07], [3.5, 1.74, 27.97], [2.63, 7.87, 27.96], [4.38, 8.74, 26.11], [1.75, 0.87, 26.11], [3.5, 1.74, 24.1], [2.63, 7.87, 24.15], [4.38, 8.75, 22.22], [1.75, 0.86, 22.24], [3.51, 1.78, 20.22], [2.57, 7.87, 20.28], [4.38, 8.75, 18.56], [1.79, 0.85, 18.39], [5.26, 7.0, 27.97], [4.38, 4.37, 27.96], [6.13, 5.24, 26.11], [3.5, 6.12, 26.11], [5.26, 7.0, 24.1], [4.38, 4.37, 24.15], [6.13, 5.24, 22.24], [3.51, 6.12, 22.24], [5.25, 6.96, 20.22], [4.38, 4.37, 20.27], [6.11, 5.26, 18.4], [3.49, 6.1, 18.4], [0.0, 8.75, 27.97], [7.88, 6.12, 27.96], [0.87, 6.99, 26.11], [7.01, 7.87, 26.11], [0.0, 8.75, 24.1], [7.88, 6.12, 24.15], [0.87, 6.99, 22.24], [7.0, 7.88, 22.24], [0.0, 8.75, 20.15], [7.88, 6.17, 20.28], [0.86, 6.95, 18.39], [6.96, 7.89, 18.39], [1.75, 5.25, 27.97], [0.88, 2.62, 27.96], [2.63, 3.49, 26.11], [8.76, 4.37, 26.11], [1.75, 5.25, 24.1], [0.87, 2.62, 24.15], [2.63, 3.5, 22.24], [8.76, 4.37, 22.22], [1.79, 5.24, 20.22], [0.88, 2.56, 20.28], [2.65, 3.48, 18.4], [8.76, 4.37, 18.56], [7.01, 3.49, 27.97], [6.13, 0.86, 27.96], [7.88, 1.74, 26.11], [5.25, 2.62, 26.11], [7.01, 3.5, 24.1], [6.13, 0.86, 24.15], [7.89, 1.75, 22.24], [5.25, 2.62, 22.24], [6.97, 3.5, 20.22], [6.18, 0.87, 20.28], [7.9, 1.78, 18.39], [5.26, 2.64, 18.4]], "largest_force_eV_per_A": 0.015}, "notes_on_the_results": {"warnings": ["YSb has few states at its Fermi level, which its faces, strain or doping can therefore move, and it's calculated without spin–orbit coupling."]}, "run_times": ["structure search with the learned potential PET-MAD and D3 (92 atoms): 162 s on 16 vCPUs (AMD EPYC).", "r²SCAN+rVV10 relaxation of a slab in our DFT code, 5 runs (32 to 92 atoms): 44 to 236 s each on 16 vCPUs (Intel Xeon).", "r²SCAN+rVV10 single point of a slab in our DFT code, 4 runs (60 to 92 atoms): 74 to 423 s each on 60 vCPUs (AMD EPYC, Intel Xeon).", "r²SCAN+rVV10 single point of a slab in our DFT code (32 atoms): 92 s on 16 vCPUs (Intel Xeon)."]}